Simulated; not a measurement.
{"series": "A molecule breaks one of a surface atom's bonds (the etchant: H₂O; the proton's relay: H₂O; the surface: Ge(111), with one H on each top Ge atom; the site: 1; the bond: to *Ge (a back bond); the atom's bonds to the solid: 3)", "what_changes": "the atom's end groups", "about": "These values are gathered from the members' own records, and the series may have further members that aren't given here. A pair of members is compared in the methods that have both. The methods disagree on it if two put it in opposite orders, each by more than any stated margin, and it's otherwise too close to tell if one is within that margin. Signs are counted likewise. A percentage is null where the mean size is within the margin. Agreement between methods doesn't show that they're right.", "quantities": [{"quantity": "the barrier from the lowest earlier minimum on the surface to the saddle, in eV", "methods_and_checks": ["Plane-wave PAW DFT on slabs in VASP 6.6.1, with no zero-point terms. A learned potential proposed the structures, r²SCAN+rVV10 converged them, and any other method is a single point on those. Where 17 saddles from the same search were set against experiments, mostly for small molecules on silicon and metals, r²SCAN+rVV10's energy from the gas was off by 0.38 eV on average (70% of their mean size), and too low in 16. Against seven measured activation energies of eliminations from silanes, halodisilanes and germanes in the gas, r²SCAN+rVV10 with zero-point terms was off by 0.18 eV on average (8%), and missed our mark on the changes between like reactions (0.28 eV off, or about 100% of their mean size). On those molecules ωB97M-V (7%) and CCSD(T) (5%) met our marks. The highest step of one atom's removal didn't predict the measured activation energies of eight whole etches of Si and SiO₂, and missed our mark. Three of those, all by halogens or their atoms, had a stage for which no path to a stable product was found, and the other five were off by 0.8 eV on average (about 80%). These checks, and any counts of repeated searches, are from calculations in our DFT code, another code. The quickest 26 of 28 steps that were searched afresh in both codes had the same sort of outcome, though in one a search found only a part of the path. Their r²SCAN+rVV10 barriers and other energies differed by a mean 0.018 eV (under 2%), and by at most 0.05 eV but for two reaction energies (0.13 and 0.28 eV), whose searches probably found different products. The other 2 weren't compared. RPBE has no dispersion term, so can put a state that dispersion binds, as it does a large adsorbed molecule, far too high. The methods' agreement is therefore also counted without it. A value “on a cluster” is a hybrid's on the slab, corrected to the named method on a cluster that is cut from it, and so isn't independent of that hybrid's."], "members": [{"member": "(OH)", "r²SCAN+rVV10": 2.62, "HSE06-D3(BJ)": 2.88, "rev-vdW-DF2": 2.55, "RPBE": 3.1, "ωB97M-V on a cluster": 2.96}, {"member": "H", "r²SCAN+rVV10": 2.55, "HSE06-D3(BJ)": 2.75, "rev-vdW-DF2": 2.43, "RPBE": 2.88, "ωB97M-V on a cluster": 2.88}], "agreement": {"margin": 0.03, "all methods but RPBE and ωB97M-V on a cluster": {"on_each_member's_sign": {"agree": 2, "disagree": 0}, "on_each_pair's_order": {"agree": 1, "disagree": 0}}, "all methods": {"on_each_member's_sign": {"agree": 2, "disagree": 0}, "on_each_pair's_order": {"agree": 1, "disagree": 0}}, "HSE06-D3(BJ) against r²SCAN+rVV10": {"on_each_member's_sign": {"agree": 2, "disagree": 0}, "on_each_pair's_order": {"agree": 1, "disagree": 0}, "mean_difference": 0.23, "mean_absolute_difference_as_percent_of_the_mean_size": 8.9, "mean_absolute_difference_in_changes_between_members_as_percent_of_their_mean_size": 85.7}, "rev-vdW-DF2 against r²SCAN+rVV10": {"on_each_member's_sign": {"agree": 2, "disagree": 0}, "on_each_pair's_order": {"agree": 1, "disagree": 0}, "mean_difference": -0.095, "mean_absolute_difference_as_percent_of_the_mean_size": 3.7, "mean_absolute_difference_in_changes_between_members_as_percent_of_their_mean_size": 71.4}, "RPBE against r²SCAN+rVV10": {"on_each_member's_sign": {"agree": 2, "disagree": 0}, "on_each_pair's_order": {"agree": 1, "disagree": 0}, "mean_difference": 0.405, "mean_absolute_difference_as_percent_of_the_mean_size": 15.7, "mean_absolute_difference_in_changes_between_members_as_percent_of_their_mean_size": 214.3}, "ωB97M-V on a cluster against r²SCAN+rVV10": {"on_each_member's_sign": {"agree": 2, "disagree": 0}, "on_each_pair's_order": {"agree": 1, "disagree": 0}, "mean_difference": 0.335, "mean_absolute_difference_as_percent_of_the_mean_size": 13.0, "mean_absolute_difference_in_changes_between_members_as_percent_of_their_mean_size": 14.3}}}, {"quantity": "the largest rise on the whole way from the reactants to the products, any desorption included, in eV", "methods_and_checks": ["Plane-wave PAW DFT on slabs in VASP 6.6.1, with no zero-point terms. A learned potential proposed the structures, r²SCAN+rVV10 converged them, and any other method is a single point on those. Where 17 saddles from the same search were set against experiments, mostly for small molecules on silicon and metals, r²SCAN+rVV10's energy from the gas was off by 0.38 eV on average (70% of their mean size), and too low in 16. Against seven measured activation energies of eliminations from silanes, halodisilanes and germanes in the gas, r²SCAN+rVV10 with zero-point terms was off by 0.18 eV on average (8%), and missed our mark on the changes between like reactions (0.28 eV off, or about 100% of their mean size). On those molecules ωB97M-V (7%) and CCSD(T) (5%) met our marks. The highest step of one atom's removal didn't predict the measured activation energies of eight whole etches of Si and SiO₂, and missed our mark. Three of those, all by halogens or their atoms, had a stage for which no path to a stable product was found, and the other five were off by 0.8 eV on average (about 80%). These checks, and any counts of repeated searches, are from calculations in our DFT code, another code. The quickest 26 of 28 steps that were searched afresh in both codes had the same sort of outcome, though in one a search found only a part of the path. Their r²SCAN+rVV10 barriers and other energies differed by a mean 0.018 eV (under 2%), and by at most 0.05 eV but for two reaction energies (0.13 and 0.28 eV), whose searches probably found different products. The other 2 weren't compared. RPBE has no dispersion term, so can put a state that dispersion binds, as it does a large adsorbed molecule, far too high. The methods' agreement is therefore also counted without it. A value “on a cluster” is a hybrid's on the slab, corrected to the named method on a cluster that is cut from it, and so isn't independent of that hybrid's."], "members": [{"member": "(OH)", "r²SCAN+rVV10": 2.62, "HSE06-D3(BJ)": 2.88, "rev-vdW-DF2": 2.55, "RPBE": 3.1, "ωB97M-V on a cluster": 2.96}, {"member": "H", "r²SCAN+rVV10": 2.55, "HSE06-D3(BJ)": 2.75, "rev-vdW-DF2": 2.43, "RPBE": 2.91, "ωB97M-V on a cluster": 2.88}], "agreement": {"margin": 0.03, "all methods but RPBE and ωB97M-V on a cluster": {"on_each_member's_sign": {"agree": 2, "disagree": 0}, "on_each_pair's_order": {"agree": 1, "disagree": 0}}, "all methods": {"on_each_member's_sign": {"agree": 2, "disagree": 0}, "on_each_pair's_order": {"agree": 1, "disagree": 0}}, "HSE06-D3(BJ) against r²SCAN+rVV10": {"on_each_member's_sign": {"agree": 2, "disagree": 0}, "on_each_pair's_order": {"agree": 1, "disagree": 0}, "mean_difference": 0.23, "mean_absolute_difference_as_percent_of_the_mean_size": 8.9, "mean_absolute_difference_in_changes_between_members_as_percent_of_their_mean_size": 85.7}, "rev-vdW-DF2 against r²SCAN+rVV10": {"on_each_member's_sign": {"agree": 2, "disagree": 0}, "on_each_pair's_order": {"agree": 1, "disagree": 0}, "mean_difference": -0.095, "mean_absolute_difference_as_percent_of_the_mean_size": 3.7, "mean_absolute_difference_in_changes_between_members_as_percent_of_their_mean_size": 71.4}, "RPBE against r²SCAN+rVV10": {"on_each_member's_sign": {"agree": 2, "disagree": 0}, "on_each_pair's_order": {"agree": 1, "disagree": 0}, "mean_difference": 0.42, "mean_absolute_difference_as_percent_of_the_mean_size": 16.2, "mean_absolute_difference_in_changes_between_members_as_percent_of_their_mean_size": 171.4}, "ωB97M-V on a cluster against r²SCAN+rVV10": {"on_each_member's_sign": {"agree": 2, "disagree": 0}, "on_each_pair's_order": {"agree": 1, "disagree": 0}, "mean_difference": 0.335, "mean_absolute_difference_as_percent_of_the_mean_size": 13.0, "mean_absolute_difference_in_changes_between_members_as_percent_of_their_mean_size": 14.3}}}, {"quantity": "the saddle's energy from the gas, in eV", "methods_and_checks": ["Plane-wave PAW DFT on slabs in VASP 6.6.1, with no zero-point terms. A learned potential proposed the structures, r²SCAN+rVV10 converged them, and any other method is a single point on those. Where 17 saddles from the same search were set against experiments, mostly for small molecules on silicon and metals, r²SCAN+rVV10's energy from the gas was off by 0.38 eV on average (70% of their mean size), and too low in 16. Against seven measured activation energies of eliminations from silanes, halodisilanes and germanes in the gas, r²SCAN+rVV10 with zero-point terms was off by 0.18 eV on average (8%), and missed our mark on the changes between like reactions (0.28 eV off, or about 100% of their mean size). On those molecules ωB97M-V (7%) and CCSD(T) (5%) met our marks. The highest step of one atom's removal didn't predict the measured activation energies of eight whole etches of Si and SiO₂, and missed our mark. Three of those, all by halogens or their atoms, had a stage for which no path to a stable product was found, and the other five were off by 0.8 eV on average (about 80%). These checks, and any counts of repeated searches, are from calculations in our DFT code, another code. The quickest 26 of 28 steps that were searched afresh in both codes had the same sort of outcome, though in one a search found only a part of the path. Their r²SCAN+rVV10 barriers and other energies differed by a mean 0.018 eV (under 2%), and by at most 0.05 eV but for two reaction energies (0.13 and 0.28 eV), whose searches probably found different products. The other 2 weren't compared. RPBE has no dispersion term, so can put a state that dispersion binds, as it does a large adsorbed molecule, far too high. The methods' agreement is therefore also counted without it. A value “on a cluster” is a hybrid's on the slab, corrected to the named method on a cluster that is cut from it, and so isn't independent of that hybrid's."], "members": [{"member": "(OH)", "r²SCAN+rVV10": 1.69, "HSE06-D3(BJ)": 2.01, "rev-vdW-DF2": 1.69, "RPBE": 2.78, "ωB97M-V on a cluster": 2.13}, {"member": "H", "r²SCAN+rVV10": 2.01, "HSE06-D3(BJ)": 2.27, "rev-vdW-DF2": 1.95, "RPBE": 2.91, "ωB97M-V on a cluster": 2.41}], "agreement": {"margin": 0.03, "all methods but RPBE and ωB97M-V on a cluster": {"on_each_member's_sign": {"agree": 2, "disagree": 0}, "on_each_pair's_order": {"agree": 1, "disagree": 0}}, "all methods": {"on_each_member's_sign": {"agree": 2, "disagree": 0}, "on_each_pair's_order": {"agree": 1, "disagree": 0}}, "HSE06-D3(BJ) against r²SCAN+rVV10": {"on_each_member's_sign": {"agree": 2, "disagree": 0}, "on_each_pair's_order": {"agree": 1, "disagree": 0}, "mean_difference": 0.29, "mean_absolute_difference_as_percent_of_the_mean_size": 15.7, "mean_absolute_difference_in_changes_between_members_as_percent_of_their_mean_size": 18.7}, "rev-vdW-DF2 against r²SCAN+rVV10": {"on_each_member's_sign": {"agree": 2, "disagree": 0}, "on_each_pair's_order": {"agree": 1, "disagree": 0}, "mean_difference": -0.03, "mean_absolute_difference_as_percent_of_the_mean_size": 1.6, "mean_absolute_difference_in_changes_between_members_as_percent_of_their_mean_size": 18.7}, "RPBE against r²SCAN+rVV10": {"on_each_member's_sign": {"agree": 2, "disagree": 0}, "on_each_pair's_order": {"agree": 1, "disagree": 0}, "mean_difference": 0.995, "mean_absolute_difference_as_percent_of_the_mean_size": 53.8, "mean_absolute_difference_in_changes_between_members_as_percent_of_their_mean_size": 59.4}, "ωB97M-V on a cluster against r²SCAN+rVV10": {"on_each_member's_sign": {"agree": 2, "disagree": 0}, "on_each_pair's_order": {"agree": 1, "disagree": 0}, "mean_difference": 0.42, "mean_absolute_difference_as_percent_of_the_mean_size": 22.7, "mean_absolute_difference_in_changes_between_members_as_percent_of_their_mean_size": 12.5}}}, {"quantity": "the adsorption energy, in eV", "methods_and_checks": ["Plane-wave PAW DFT on slabs in VASP 6.6.1, with no zero-point terms. A learned potential proposed the structures, r²SCAN+rVV10 converged them, and any other method is a single point on those. Where 17 saddles from the same search were set against experiments, mostly for small molecules on silicon and metals, r²SCAN+rVV10's energy from the gas was off by 0.38 eV on average (70% of their mean size), and too low in 16. Against seven measured activation energies of eliminations from silanes, halodisilanes and germanes in the gas, r²SCAN+rVV10 with zero-point terms was off by 0.18 eV on average (8%), and missed our mark on the changes between like reactions (0.28 eV off, or about 100% of their mean size). On those molecules ωB97M-V (7%) and CCSD(T) (5%) met our marks. The highest step of one atom's removal didn't predict the measured activation energies of eight whole etches of Si and SiO₂, and missed our mark. Three of those, all by halogens or their atoms, had a stage for which no path to a stable product was found, and the other five were off by 0.8 eV on average (about 80%). These checks, and any counts of repeated searches, are from calculations in our DFT code, another code. The quickest 26 of 28 steps that were searched afresh in both codes had the same sort of outcome, though in one a search found only a part of the path. Their r²SCAN+rVV10 barriers and other energies differed by a mean 0.018 eV (under 2%), and by at most 0.05 eV but for two reaction energies (0.13 and 0.28 eV), whose searches probably found different products. The other 2 weren't compared. RPBE has no dispersion term, so can put a state that dispersion binds, as it does a large adsorbed molecule, far too high. The methods' agreement is therefore also counted without it. A value “on a cluster” is a hybrid's on the slab, corrected to the named method on a cluster that is cut from it, and so isn't independent of that hybrid's."], "members": [{"member": "(OH)", "r²SCAN+rVV10": -0.93, "HSE06-D3(BJ)": -0.87, "rev-vdW-DF2": -0.86, "RPBE": -0.32, "ωB97M-V on a cluster": -0.83}, {"member": "H", "r²SCAN+rVV10": -0.54, "HSE06-D3(BJ)": -0.47, "rev-vdW-DF2": -0.48, "RPBE": 0.03, "ωB97M-V on a cluster": -0.47}], "agreement": {"margin": 0.03, "all methods but RPBE and ωB97M-V on a cluster": {"on_each_member's_sign": {"agree": 2, "disagree": 0}, "on_each_pair's_order": {"agree": 1, "disagree": 0}}, "all methods": {"on_each_member's_sign": {"agree": 1, "disagree": 0, "too_close_to_tell": 1}, "on_each_pair's_order": {"agree": 1, "disagree": 0}}, "HSE06-D3(BJ) against r²SCAN+rVV10": {"on_each_member's_sign": {"agree": 2, "disagree": 0}, "on_each_pair's_order": {"agree": 1, "disagree": 0}, "mean_difference": 0.065, "mean_absolute_difference_as_percent_of_the_mean_size": 8.8, "mean_absolute_difference_in_changes_between_members_as_percent_of_their_mean_size": 2.6}, "rev-vdW-DF2 against r²SCAN+rVV10": {"on_each_member's_sign": {"agree": 2, "disagree": 0}, "on_each_pair's_order": {"agree": 1, "disagree": 0}, "mean_difference": 0.065, "mean_absolute_difference_as_percent_of_the_mean_size": 8.8, "mean_absolute_difference_in_changes_between_members_as_percent_of_their_mean_size": 2.6}, "RPBE against r²SCAN+rVV10": {"on_each_member's_sign": {"agree": 1, "disagree": 0, "too_close_to_tell": 1}, "on_each_pair's_order": {"agree": 1, "disagree": 0}, "mean_difference": 0.59, "mean_absolute_difference_as_percent_of_the_mean_size": 80.3, "mean_absolute_difference_in_changes_between_members_as_percent_of_their_mean_size": 10.3}, "ωB97M-V on a cluster against r²SCAN+rVV10": {"on_each_member's_sign": {"agree": 2, "disagree": 0}, "on_each_pair's_order": {"agree": 1, "disagree": 0}, "mean_difference": 0.085, "mean_absolute_difference_as_percent_of_the_mean_size": 11.6, "mean_absolute_difference_in_changes_between_members_as_percent_of_their_mean_size": 7.7}}}, {"quantity": "the reaction energy, in eV", "methods_and_checks": ["Plane-wave PAW DFT on slabs in VASP 6.6.1, with no zero-point terms. A learned potential proposed the structures, r²SCAN+rVV10 converged them, and any other method is a single point on those. Where 17 saddles from the same search were set against experiments, mostly for small molecules on silicon and metals, r²SCAN+rVV10's energy from the gas was off by 0.38 eV on average (70% of their mean size), and too low in 16. Against seven measured activation energies of eliminations from silanes, halodisilanes and germanes in the gas, r²SCAN+rVV10 with zero-point terms was off by 0.18 eV on average (8%), and missed our mark on the changes between like reactions (0.28 eV off, or about 100% of their mean size). On those molecules ωB97M-V (7%) and CCSD(T) (5%) met our marks. The highest step of one atom's removal didn't predict the measured activation energies of eight whole etches of Si and SiO₂, and missed our mark. Three of those, all by halogens or their atoms, had a stage for which no path to a stable product was found, and the other five were off by 0.8 eV on average (about 80%). These checks, and any counts of repeated searches, are from calculations in our DFT code, another code. The quickest 26 of 28 steps that were searched afresh in both codes had the same sort of outcome, though in one a search found only a part of the path. Their r²SCAN+rVV10 barriers and other energies differed by a mean 0.018 eV (under 2%), and by at most 0.05 eV but for two reaction energies (0.13 and 0.28 eV), whose searches probably found different products. The other 2 weren't compared. RPBE has no dispersion term, so can put a state that dispersion binds, as it does a large adsorbed molecule, far too high. The methods' agreement is therefore also counted without it. A value “on a cluster” is a hybrid's on the slab, corrected to the named method on a cluster that is cut from it, and so isn't independent of that hybrid's."], "members": [{"member": "(OH)", "note": "It's to the lowest product found, which is at another bond or site than the path. The path's own is +0.67 eV in r²SCAN+rVV10.", "r²SCAN+rVV10": 0.6, "HSE06-D3(BJ)": 0.77, "rev-vdW-DF2": 0.68, "RPBE": 1.17}, {"member": "H", "r²SCAN+rVV10": 0.9, "HSE06-D3(BJ)": 1.04, "rev-vdW-DF2": 0.91, "RPBE": 1.34, "ωB97M-V on a cluster": 0.93}], "agreement": {"margin": 0.03, "all methods but RPBE and ωB97M-V on a cluster": {"on_each_member's_sign": {"agree": 2, "disagree": 0}, "on_each_pair's_order": {"agree": 1, "disagree": 0}}, "all methods": {"on_each_member's_sign": {"agree": 2, "disagree": 0}, "on_each_pair's_order": {"agree": 1, "disagree": 0}}, "HSE06-D3(BJ) against r²SCAN+rVV10": {"on_each_member's_sign": {"agree": 2, "disagree": 0}, "on_each_pair's_order": {"agree": 1, "disagree": 0}, "mean_difference": 0.155, "mean_absolute_difference_as_percent_of_the_mean_size": 20.7, "mean_absolute_difference_in_changes_between_members_as_percent_of_their_mean_size": 10.0}, "rev-vdW-DF2 against r²SCAN+rVV10": {"on_each_member's_sign": {"agree": 2, "disagree": 0}, "on_each_pair's_order": {"agree": 1, "disagree": 0}, "mean_difference": 0.045, "mean_absolute_difference_as_percent_of_the_mean_size": 6.0, "mean_absolute_difference_in_changes_between_members_as_percent_of_their_mean_size": 23.3}, "RPBE against r²SCAN+rVV10": {"on_each_member's_sign": {"agree": 2, "disagree": 0}, "on_each_pair's_order": {"agree": 1, "disagree": 0}, "mean_difference": 0.505, "mean_absolute_difference_as_percent_of_the_mean_size": 67.3, "mean_absolute_difference_in_changes_between_members_as_percent_of_their_mean_size": 43.3}}}]}